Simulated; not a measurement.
{"formula": "TaNi9As2", "space_group": "P4/mmm", "property": "magnetic ground state among collinear orders", "method": {"name": "r²SCAN", "program": "dft", "known_error": "On metals of V to Ni other than oxides and halides in our tests, it told rightly whether a magnet has a net moment or is an antiferromagnet in 82 of 96, made strong magnets' net moments 14% too large on average, and gave moments to 13 of 22 that have no magnetic order. Its competing phases and elements may have used any of our builds. Put on one zero, their energies agreed within 0.13 meV per atom in nine of ten, but about one magnetic run in fifty ended in another state."}, "notes": ["The moments are spins alone, and a site's is that within a sphere whose radius is about 0.4 of its atom's shortest bond.", "A label such as Ni2 counts that element's sites, in the structure's order.", "The values with spin–orbit coupling rest on a further run, with no atom moved and the spins started along c. All the others leave it out.", "The polarisation is averaged over about 0.1 eV.", "Moments that are too large can reverse the polarisation's sign, as they do in iron.", "In our tests r²SCAN made most magnetic metals' net moments too large, a few by over half. A weak moment can be several times too large, and even a large one may not be real."], "caution": "Some of these results are doubtful; see the notes after them.", "structure": {"cell": {"a": 3.575, "c": 10.835}, "sites": [["Ta", "1a", 0, 0, 0], ["Ni", "1c", 0.5, 0.5, 0], ["Ni", "2e", 0, 0.5, 0.5], ["Ni", "2h", 0.5, 0.5, 0.3343], ["Ni", "4i", 0, 0.5, 0.1677], ["As", "2g", 0, 0, 0.338]], "relaxed_in": "r²SCAN", "starting_structure": "a calculated one from the Alexandria database"}, "values": {"magnetic_order": "ferromagnetic", "kind_of_order_is_decided_in_this_method": false, "net_moment_μB_per_formula_unit": 1.92, "magnetisation_T": 0.16, "site_moments_μB": {"Ni2": 0.48, "Ni3": 0.33, "Ni4": 0.06, "As": 0.06}, "spin_polarisation_at_fermi_level_percent": 11, "with_spin_orbit": {"sizes_of_spin_moments_μB": {"Ni": {"from": 0.01, "to": 0.48}}, "net_spin_moment_μB_per_formula_unit": 1.87}, "without_it_on_the_same_k_points": {"sizes_of_spin_moments_μB": {"Ni": {"from": 0.01, "to": 0.49}}, "net_spin_moment_μB_per_formula_unit": 1.9}, "list_of_orders": [{"order": "parallel spins", "energy_meV_per_magnetic_atom": 0}, {"order": "spins opposed in none of the Ni2–Ni2 pairs at 2.53 Å and all of the Ni3–Ni3 pairs at 7.24 Å", "energy_meV_per_magnetic_atom": 0.4}, {"order": "spins opposed in half of the Ni2–Ni2 pairs at 2.53 Å (0.2 μB on only half of the Ni)", "energy_meV_per_magnetic_atom": 15.4}]}, "ground_state": {"method": "r²SCAN", "program": "dft", "energy_above_hull_meV_per_atom": 58}, "notes_on_the_results": {"notes": ["By their coarse meshes of k-points, the list's energies can be several meV off.", "The magnetic order is undecided, since the lowest states are too close to rank with confidence. One of them has opposed spins and no net moment, and the values are for another. DFT often gives a metal weak moments that the real one lacks, so this one's may not be real.", "This is the lowest state found from 15 collinear starts. The list's distances and energies, per magnetic atom, are from rougher runs with fewer k-points, on the structure relaxed from parallel spins. With the full k-points, and relaxed only where that promised a gain, the best other state lies 0.4 meV per magnetic atom higher. The list leaves out the state without moments, which lies at +16.0. The atoms that count as magnetic here are 4/9 of the Ni."]}}